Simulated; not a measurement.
{"formula": "Mg3PdGa3Si2", "space_group": "P-62m", "property": "orbital make-up of the electronic states", "method": {"name": "r²SCAN, with Löwdin's projections of the states", "program": "our DFT code", "known_error": "In our tests on 61 crystals, our DFT code and VASP agreed within 0.05 eV on a centre and 1 point on a share nine times in ten, but another choice of orbitals often changes a share by 10 to 60% of itself, and typically moves a centre by 0.1 eV, or by 0.3 for an early metal's d and 0.7 for a metal's p."}, "notes": ["Our DFT code projects the states on free atoms' orbitals, made orthogonal by Löwdin's method, and our own script averages over energy, so counts and shares are approximate.", "A shell's centre is the mean energy of the middle 80% of its filled states, over all its element's atoms, and its marks are the means around their 10% and 90% points. Its count includes its share of the bonds, so a formally empty shell has one too.", "Energies are from the Fermi level, and states are counted down to −12 eV, or −17 for Ga 4s, Ga 4p and Si 3p. A shell may have gaps between its marks, so its centre is a mean and needn't be a level. Weight in a distant band can pull a mark far out, and the centre too.", "Densities of states are of both spins, and are converged to about 5%, except beside narrow peaks and in dips. Those at the Fermi level are averaged over about 0.1 eV, so beside a steep edge they take in its tail.", "The rest of the states lies in shells that aren't named, such as most elements' outer s, or in no orbital, as between the atoms. Most metals' empty p shells aren't projected on, so their neighbours' counts and shares take in part of that weight."], "values": {"filled_shells": {"Pd 4d": {"electrons_per_atom": 9.3, "centre_eV": -3.95, "lower_mark_eV": -5.3, "upper_mark_eV": -2.7}, "Ga 4s": {"electrons_per_atom": 1.2, "centre_eV": -6.83, "lower_mark_eV": -10.4, "upper_mark_eV": -1.5}, "Ga 4p": {"electrons_per_atom": 2.5, "centre_eV": -3.98, "lower_mark_eV": -8.8, "upper_mark_eV": -0.8}, "Si 3p": {"electrons_per_atom": 3.5, "centre_eV": -3.22, "lower_mark_eV": -7.3, "upper_mark_eV": -0.7}}, "states_at_the_fermi_level_per_eV_per_atom": 0.17, "mean_states_per_eV_per_atom_in_ranges_from_the_fermi_level": {"−1.5 to 0 eV": 0.31, "−0.3 to 0 eV": 0.24, "0 to 0.3 eV": 0.14, "0 to 1.5 eV": 0.26}, "shares_at_the_fermi_level_percent": {"Si 3p": 39, "Ga 4p": 37, "Ga 4s": 7, "Pd 4d": 3, "the rest": 14}, "states_at_the_fermi_level_per_eV_per_atom_of_its_element": {"Pd 4d": 0.044, "Ga 4s": 0.037, "Ga 4p": 0.19, "Si 3p": 0.3}}, "structure": {"cell": {"a": 6.675, "c": 3.982}, "sites": [["Mg", "3f", 0.4056, 0, 0], ["Pd", "1a", 0, 0, 0], ["Ga", "3g", 0.7462, 0, 0.5], ["Si", "2d", "1/3", "2/3", 0.5]], "relaxed_in": "r²SCAN", "starting_structure": "a calculated one from the Alexandria database"}, "ground_state": {"method": "r²SCAN", "program": "our DFT code", "energy_above_hull_meV_per_atom": 32, "magnetic_order": "none"}, "notes_on_the_results": {"notes": ["Within 1.5 eV of the Fermi level the density of states, per eV and atom and averaged over about 0.1 eV, is highest (0.44) at +1.35 eV. Within 1.5 eV of the Fermi level it is lowest (0.14) at +0.25 eV."]}, "run_times": {"this_property": ["Our DFT code, r²SCAN single point with density of states (9 atoms, 324 k-points, 2,448-point k-mesh for the density of states): 18 s on 16 vCPUs (AMD EPYC)."]}}